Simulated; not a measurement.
{"formula": "C13H16O4", "space_group": "P-1", "property": "band gap", "method": {"name": "HSE06, without phonons or spin–orbit coupling, but for the values that name the coupling", "program": "dft", "known_error": ""}, "notes": ["Coordinates of k are in the reciprocal axes of the conventional cell."], "structure": {"cell": {"a": 7.465, "b": 8.074, "c": 10.933, "alpha": 104.93, "beta": 97.76, "gamma": 113.43}, "sites": [["C", "2i", 0.0395, 0.2475, 0.2606], ["C", "2i", 0.0339, 0.2959, 0.9382], ["C", "2i", 0.0181, 0.3411, 0.6792], ["C", "2i", 0.0334, 0.7933, 0.8752], ["C", "2i", 0.0745, 0.8692, 0.678], ["C", "2i", 0.2087, 0.4378, 0.9093], ["C", "2i", 0.2032, 0.4618, 0.7928], ["C", "2i", 0.2216, 0.9479, 0.9455], ["C", "2i", 0.2642, 0.0243, 0.7486], ["C", "2i", 0.3368, 0.0619, 0.8821], ["C", "2i", 0.382, 0.6027, 0.7658], ["C", "2i", 0.392, 0.1455, 0.6841], ["C", "2i", 0.4289, 0.1866, 0.4806], ["H", "2i", -0.0013, 0.1473, 0.8825], ["H", "2i", -0.0105, 0.5852, 0.3909], ["H", "2i", 0.0158, 0.837, 0.5743], ["H", "2i", 0.0218, 0.2076, 0.6267], ["H", "2i", 0.1222, 0.6996, 0.2905], ["H", "2i", 0.1042, 0.6863, 0.0838], ["H", "2i", 0.2743, 0.4827, 0.2815], ["H", "2i", 0.2795, 0.9784, 0.0492], ["H", "2i", 0.346, 0.5186, 0.9898], ["H", "2i", 0.3535, 0.7209, 0.7525], ["H", "2i", 0.3501, 0.1004, 0.3779], ["H", "2i", 0.408, 0.5348, 0.6742], ["H", "2i", 0.4186, 0.8008, 0.4953], ["H", "2i", 0.4842, 0.1804, 0.9358], ["H", "2i", 0.4367, 0.3289, 0.5006], ["H", "2i", 0.5205, 0.6615, 0.8443], ["O", "2i", 0.0929, 0.3276, 0.0758], ["O", "2i", 0.2192, 0.3986, 0.3314], ["O", "2i", 0.3083, 0.0864, 0.5544], ["O", "2i", 0.4419, 0.7172, 0.2599]], "relaxed_in": "r²SCAN+rVV10", "starting_structure": "a measured one from the Crystallography Open Database"}, "values": {"band_gap_eV": 3.71, "gap_type": "indirect, but nearly direct", "valence_top_at": "zone-boundary point k = (0, 0.5, 0)", "conduction_bottom_at": "Γ", "least_direct_gap_eV": 3.73, "least_direct_gap_at": "zone-boundary point k = (0, 0.5, 0)", "band_gap_with_spin_orbit_eV": 3.71}, "ground_state": {"method": "r²SCAN+rVV10", "program": "dft", "energy_above_hull_meV_per_atom": 186, "band_gap_eV": 2.91, "magnetic_order": "none"}, "notes_on_the_results": {"notes": ["Spin–orbit coupling doesn't change the gap in r²SCAN on this structure, and so is taken not to change HSE06's.", "The remaining notes are on the crystal's structure and ground state.", "Its volume ends 10% smaller than in the measured structure from which it began. The calculation leaves out thermal and zero-point expansion."]}, "run_times": {"this_property": ["HSE06 single point with band energies (66 atoms, 18 k-points, bands at 6 k-points): 25 s on 32 vCPUs (AMD EPYC).", "r²SCAN single point, 2 runs (66 atoms): 8 s (18 k-points) and 19 s (75 k-points) on 16 vCPUs (AMD EPYC).", "r²SCAN single point with band energies, 3 runs (66 atoms, 18 k-points): from 8 s (bands at 8 k-points) to 32 s (bands at 93 k-points) on 16 vCPUs (AMD EPYC), summing to 61 s.", "r²SCAN+SOC single point with band energies (66 atoms, 18 k-points, with a search for the band edges over many further k-points): 30 s on 16 vCPUs (AMD EPYC).", "Together these used 45 vCPU-minutes.", "Of these, the runs added for a study of the band edges with spin–orbit coupling (methods run: r²SCAN, r²SCAN+SOC) used 31 vCPU-minutes.", "A calculation may also rest on runs that weren't added for it."]}}